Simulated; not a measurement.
{"formula": "Mg2NbPt9", "space_group": "P4/mmm", "property": "plasma frequency and Fermi velocity", "method": {"name": "r²SCAN", "program": "The DFT code and BoltzTraP2 26.3.1", "known_error": "In our tests on 28 metals, its plasma frequencies missed the measured ones by 13% in the median and were mostly too high, most of all in the magnets Fe and FeSn, at 1.7 and 2.6 times the measured."}, "notes": ["BoltzTraP2 interpolated the bands from 300 irreducible k-points. The sums over the Fermi surface are at 300 K, without spin–orbit coupling. The plasma frequency is Drude's, unscreened. All electrons are taken to have one mean free path λ, which isn't calculated. Correlations that make electrons heavier are left out."], "values": {"plasma_frequency_eV": 4.0, "rms_fermi_velocity_1e5_m_per_s": 3.56, "resistivity_times_mean_free_path_1e-16_ohm_m2": 12.3, "lowest_plasma_frequency_eV": 3.45, "highest_plasma_frequency_eV": 4.25, "resistivity_times_mean_free_path_along_best_axis_1e-16_ohm_m2": 10.9, "resistivity_times_mean_free_path_along_worst_axis_1e-16_ohm_m2": 16.6}, "structure": {"cell": {"a": 3.944, "c": 11.803}, "sites": [["Mg", "2g", 0, 0, 0.3379], ["Nb", "1a", 0, 0, 0], ["Pt", "1c", 0.5, 0.5, 0], ["Pt", "2e", 0, 0.5, 0.5], ["Pt", "2h", 0.5, 0.5, 0.3334], ["Pt", "4i", 0, 0.5, 0.1648]], "relaxed_in": "r²SCAN", "starting_structure": "a calculated one from the Alexandria database"}, "ground_state": {"method": "r²SCAN", "program": "dft", "energy_above_hull_meV_per_atom": 3, "magnetic_order": "none"}, "notes_on_the_results": {"notes": ["The plasma frequency is 4.25 eV in the ab plane and 3.45 along c, with a root mean square of 4.00. On their own k-mesh, these sums have 0.74 states per eV and atom at the Fermi level.", "The resistivity times λ is 10.9 × 10⁻¹⁶ Ω m² in the ab plane and 16.6 along c, with a harmonic mean of 12.3."]}, "run_times": {"this_property": ["r²SCAN single point with band energies (12 atoms, 256 k-points, bands at 56 k-points): 24 s on 4 vCPUs (AMD EPYC).", "r²SCAN single point with band energies, 4 runs (12 atoms, 256 k-points): from 15 s (bands at 126 k-points) to 23 s (bands at 320 k-points) on 16 vCPUs (AMD EPYC), summing to 75 s.", "BoltzTraP2, band interpolation and Boltzmann transport, 3 runs (12 atoms): from 4 s (11 bands, 56 irreducible k-points) to 5 s (10 bands, 300 irreducible k-points) on 4 vCPUs (AMD EPYC), summing to 13 s.", "Together these used 22 vCPU-minutes."]}}